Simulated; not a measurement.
{"series": "Fluorite oxides with 1 uncompensated anion vacancy, in a cell of 32 formula units, as a (111) film at +2% strain", "what_changes": "the host", "about": "These values are gathered from the members' own records, and the series may have further members that aren't given here. A pair of members is compared in the methods that have both. The methods disagree on it if two put it in opposite orders, each by more than any stated margin, and it's otherwise too close to tell if one is within that margin. Signs are counted likewise. A percentage is null where the mean size is within the margin. Agreement between methods doesn't show that they're right.", "quantities": [{"quantity": "the monoclinic (P2₁/c) phase's energy over that of the polar phase in the film's named orientation, in meV per formula unit"}, {"quantity": "the tetragonal (P4₂/nmc) phase's energy over that of the polar phase in the film's named orientation, in meV per formula unit"}, {"quantity": "the best-oriented polar phase's energy over that of the polar phase in the film's named orientation, in meV per formula unit"}, {"quantity": "the polar phase's gap, in eV", "methods_and_checks": ["DFT, from structures that the learned potential PET-MAD proposed. Each semilocal functional has its own relaxations, and any other method is a single point on those of r²SCAN+rVV10. A film is a bulk cell, strained from its own composition's stress-free polar phase. The gap counts a defect's level. The nearest checks against measurements follow. The HSE06 gap, against a film of Hf0.5Zr0.5O2: 6% too high on 1 value (mark 10%). This met our marks."], "members": [{"member": "Hf0.5Zr0.5O2"}, {"member": "HfO2"}, {"member": "ZrO2"}], "agreement": {"margin": 0.03, "all methods": {"on_each_member's_sign": {"agree": 3, "disagree": 0}, "on_each_pair's_order": {"agree": 3, "disagree": 0}}}}, {"quantity": "the barrier to uniform reversal by the tetragonal structure, in meV per formula unit"}, {"quantity": "the barrier to uniform reversal across the cation planes, in meV per formula unit"}, {"quantity": "the barrier on the lowest free path found, in meV per formula unit"}, {"quantity": "the polarisation that reverses by the tetragonal structure, in μC/cm²", "methods_and_checks": ["DFT, from structures that the learned potential PET-MAD proposed. Each semilocal functional has its own relaxations, and any other method is a single point on those of r²SCAN+rVV10. A film is a bulk cell, strained from its own composition's stress-free polar phase. The nearest checks against measurements follow, for r²SCAN+rVV10. The polarisation by the tetragonal route, against spontaneous ones inferred from Y-doped HfO2 films: 12% off on 3 values (mark 20%). This met our marks. That polarisation, against √3 times the remanent one of (111) HfO2 films with Ce, Y or Zr: 2.1 times as large on 5 values (mark 20%); the changes are 46% off; 2 of 2 go the right way. This missed our marks. A remanent value counts only the part of a film that is polar and switches."], "members": [{"member": "Hf0.5Zr0.5O2"}, {"member": "HfO2"}, {"member": "ZrO2"}], "agreement": {"margin": 0.3, "all methods": {"on_each_member's_sign": {"agree": 3, "disagree": 0}, "on_each_pair's_order": {"agree": 0, "disagree": 0, "too_close_to_tell": 3}}}}, {"quantity": "the polarisation that reverses across the cation planes, in μC/cm²", "methods_and_checks": ["DFT, from structures that the learned potential PET-MAD proposed. Each semilocal functional has its own relaxations, and any other method is a single point on those of r²SCAN+rVV10. A film is a bulk cell, strained from its own composition's stress-free polar phase. The nearest checks against measurements follow, for r²SCAN+rVV10. The polarisation by the tetragonal route, against spontaneous ones inferred from Y-doped HfO2 films: 12% off on 3 values (mark 20%). This met our marks. That polarisation, against √3 times the remanent one of (111) HfO2 films with Ce, Y or Zr: 2.1 times as large on 5 values (mark 20%); the changes are 46% off; 2 of 2 go the right way. This missed our marks. A remanent value counts only the part of a film that is polar and switches."], "members": [{"member": "Hf0.5Zr0.5O2"}, {"member": "HfO2"}, {"member": "ZrO2"}], "agreement": {"margin": 0.3, "all methods": {"on_each_member's_sign": {"agree": 3, "disagree": 0}, "on_each_pair's_order": {"agree": 2, "disagree": 0, "too_close_to_tell": 1}}}}]}